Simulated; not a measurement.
{"material": "amorphous SiO₂/largely crystalline HfO₂ with an oxide layer of 75% Ba and 25% B", "family": "dipole layers between amorphous silica and largely crystalline hafnia", "design": {"dopant": "B", "codopant": "Ba", "share": 75}, "added_cations_1e14_per_cm2": {"B": 1.81, "Ba": 5.44}, "method": "Learned potentials made this structure. NEP89 quenched the two films, and PET-MAD relaxed them, and then, with every mass set to 25 u, melted the middle of the stack at 5000 K, held it at 3200 K for 4.5 ps, cooled it to 1400 K in 9 ps and then to 100 K, and relaxed it. r²SCAN at 500 eV (PAW, Γ point, dipole correction) then relaxed it for up to 12 steps, towards 0.12 eV/Å. Atoms tagged 0 stayed where the potentials put them, and those tagged 2 moved as one body. The undoped stacks' and crystalline oxides' values were calculated beforehand in the DFT code, with the same PAW files. A threshold shift is the vacuum step of a blank, which is the same stack with a layer of HfO₂, less this stack's.", "check_against_measurements": "This method missed its check: for six elements, differences between mean shifts were 0.32 V off, where 0.25 was allowed and predicting no change gives 0.44. That supports a large change's direction, and not its size. The other quantities are unchecked. No measured shift was compared for B. No measured shift was compared for Ba.", "limits": "There is no silicon channel, gate metal or fixed charge, and the layer was put at the interface by hand. The potentials have no explicit long-range electrostatics. PET-MAD's energies favour large dipoles more than r²SCAN's do, so it probably exaggerates differences between layers. The slab's free faces can set its gap. The melt's height is fixed by an assumed volume for each oxide, which the added thickness mostly repeats.", "note": "This is one small glass. Its step scatters from glass to glass by 0.6 to 1.2 V, depending on the layer, so only the mean of many is a prediction. A state's shares are as the DFT code divides it among the atoms, and another division would give other shares.", "zero_of_the_shifts": "The blank only adds HfO₂ to HfO₂, which should shift nothing, yet its vacuum step lies 0.26 ± 0.05 V from that of the stack with no layer, for an unknown cause. So the zero of these shifts is unsure by about that much, and those from the blank were mostly more negative than the measured ones.", "threshold_shift_of_all_cells_V": {"mean": -1.201, "standard_error": 0.093, "cells": 127, "mean_from_the_stack_with_no_layer": -0.94}, "r2SCAN": {"vacuum_step_hafnia_less_silica_eV": -0.307, "slab_gap_eV": 4.036, "highest_filled_state_shares": {"O": 0.95, "Si": 0.0, "Hf": 0.05, "Ba": 0.0, "B": 0.0}, "lowest_empty_state_shares": {"O": 0.65, "Si": 0.22, "Hf": 0.0, "Ba": 0.12, "B": 0.0}, "threshold_shift_V": -1.285, "largest_force_left_eV_per_angstrom": 0.087, "dopants": {"B": {"effective_coordination_number": 2.87, "oxygen_bond_angstrom": 1.382, "share_of_its_oxygens_on_Si": 0.17, "share_of_its_oxygens_on_Hf": 0.67}, "Ba": {"effective_coordination_number": 5.05, "oxygen_bond_angstrom": 2.689, "share_of_its_oxygens_on_Si": 0.54, "share_of_its_oxygens_on_Hf": 0.46}}, "Si_O_Si_bridges": 44, "oxygens_on_one_Si": 8, "O_O_bonds": 0}, "structure_from_the_learned_potentials": {"cell_angstrom": [10.5, 10.5, 29.0], "elements": "O O O Si O Si O Si O O O Si Si O Si O Si O O Si O O O Si Si O O O Si Si O Si O Si O Si O Si O Si O O Si O Si O O O O Si O O O O O O O O O O Si O Si O Si O O O O O Si O O O O O Hf O Hf Hf Hf Hf O O O O Hf O O Hf O O Hf O O Hf O O Hf O O O Hf O O O O Hf O Hf Hf O O O Hf O Hf O Hf O Hf O O Hf O O O O O O O O O O Hf Hf O Hf O Hf O O Hf O Ba Ba O Ba O O Ba O Ba O O B B O Ba O O", "tags": "00010110010111000001011011011100011010101001101101001010110000110101000111112111221121212222221222112111212122122211121211122221211211212212211211111111111111111", "positions_angstrom": [[5.747, 2.725, 7.579], [1.735, 3.892, 5.61], [0.318, 4.396, 7.757], [6.2, 3.129, 9.133], [6.294, 5.914, 7.439], [6.074, 4.973, 15.067], [1.834, 3.843, 10.05], [0.259, 4.372, 6.129], [9.318, 0.576, 5.348], [10.081, 6.986, 12.085], [5.131, 6.697, 5.343], [9.798, 8.328, 11.197], [0.856, 4.807, 9.263], [8.122, 0.633, 11.973], [8.843, 1.992, 6.009], [10.344, 5.91, 5.726], [7.461, 5.685, 8.541], [9.013, 8.357, 5.988], [1.593, 8.544, 7.712], [6.698, 7.895, 10.639], [6.5, 4.325, 5.388], [5.719, 8.877, 9.699], [9.874, 2.504, 14.666], [5.953, 2.95, 5.99], [1.619, 7.856, 9.159], [5.947, 7.641, 12.017], [3.918, 0.04, 8.575], [10.023, 5.138, 10.208], [9.72, 5.405, 11.777], [4.301, 8.934, 8.932], [9.634, 3.344, 5.519], [9.035, 6.769, 6.19], [1.346, 0.962, 8.381], [9.697, 0.669, 11.568], [7.403, 2.887, 12.505], [6.416, 5.857, 5.809], [0.3, 8.324, 9.934], [2.049, 9.017, 6.23], [6.774, 1.87, 10.033], [10.226, 0.905, 8.412], [6.926, 6.498, 9.827], [4.352, 7.884, 7.682], [3.193, 3.701, 6.338], [1.682, 6.254, 9.125], [7.291, 4.361, 13.071], [0.735, 9.336, 5.372], [3.038, 8.382, 9.866], [5.697, 4.7, 13.394], [9.304, 1.963, 7.578], [6.802, 1.594, 11.657], [8.743, 6.346, 7.763], [9.842, 10.011, 7.685], [5.714, 9.903, 16.12], [4.4, 3.028, 5.425], [8.23, 8.475, 10.796], [3.531, 5.275, 6.819], [5.002, 3.758, 10.007], [2.306, 4.118, 16.046], [7.236, 1.981, 5.673], [2.794, 10.474, 6.337], [9.833, 9.723, 6.085], [7.792, 6.409, 5.235], [0.292, 2.9, 13.465], [7.683, 4.615, 14.658], [3.943, 6.858, 6.445], [9.835, 0.907, 9.972], [7.516, 4.09, 8.858], [10.461, 4.362, 12.753], [2.828, 7.73, 5.632], [3.059, 2.506, 7.46], [2.815, 0.906, 7.69], [5.415, 1.123, 12.255], [9.282, 0.405, 19.806], [5.718, 5.627, 19.811], [2.231, 5.65, 19.74], [1.766, 9.654, 16.253], [0.484, 5.774, 23.335], [7.509, 5.357, 18.068], [9.237, 4.257, 18.539], [0.491, 1.586, 19.631], [2.235, 8.438, 22.23], [7.483, 5.775, 23.335], [2.832, 5.226, 13.96], [9.735, 9.758, 16.276], [7.484, 7.027, 21.751], [5.736, 0.42, 19.692], [9.233, 8.438, 22.233], [5.737, 2.94, 20.01], [7.482, 4.303, 21.947], [5.73, 3.187, 22.237], [0.482, 9.553, 21.947], [9.232, 4.627, 23.762], [7.485, 0.522, 23.341], [7.481, 1.776, 21.759], [3.986, 5.411, 17.979], [0.483, 0.521, 23.341], [5.738, 9.875, 23.762], [2.233, 4.625, 23.764], [2.174, 4.187, 18.25], [2.216, 2.953, 20.03], [7.486, 9.556, 21.944], [5.732, 8.159, 20.021], [7.43, 6.822, 19.592], [5.637, 3.842, 16.128], [5.728, 1.819, 23.713], [7.566, 0.201, 18.001], [2.232, 7.067, 23.702], [0.488, 6.774, 19.63], [5.733, 7.07, 23.705], [3.982, 5.774, 23.333], [5.718, 4.204, 18.304], [3.98, 4.301, 21.945], [9.231, 9.873, 23.765], [9.235, 1.817, 23.713], [2.273, 9.439, 18.489], [9.172, 8.174, 20.069], [5.757, 9.526, 18.097], [2.231, 1.815, 23.716], [9.169, 9.409, 18.389], [5.731, 4.629, 23.759], [3.979, 1.548, 19.628], [7.587, 2.873, 18.087], [3.933, 2.853, 18.08], [2.231, 3.184, 22.24], [0.483, 7.026, 21.75], [3.984, 7.027, 21.749], [2.236, 9.872, 23.76], [7.488, 8.188, 18.047], [9.236, 7.068, 23.707], [0.411, 2.93, 18.136], [2.286, 8.16, 20.111], [0.483, 1.774, 21.758], [0.509, 8.222, 18.243], [2.194, 0.405, 19.901], [9.231, 3.186, 22.239], [4.016, 6.783, 19.609], [3.98, 1.775, 21.758], [5.736, 8.438, 22.231], [9.223, 5.667, 19.948], [3.985, 0.522, 23.34], [3.988, 9.554, 21.946], [9.235, 2.941, 20.12], [7.488, 1.523, 19.612], [0.483, 4.301, 21.948], [3.71, 1.432, 15.824], [6.904, 8.468, 14.357], [3.88, 0.193, 18.035], [3.214, 1.975, 10.953], [0.406, 5.418, 18.02], [8.119, 5.345, 12.103], [3.123, 6.895, 15.894], [5.694, 6.483, 15.382], [7.929, 1.668, 15.782], [0.208, 1.748, 12.261], [1.9, 3.015, 13.904], [2.346, 4.191, 14.666], [0.514, 10.045, 16.637], [10.206, 9.676, 12.013], [4.018, 5.683, 11.511], [3.934, 8.162, 18.071], [0.564, 0.233, 17.919]]}, "structure_after_r2SCAN": {"cell_angstrom": [10.5, 10.5, 29.0], "elements": "O O O Si O Si O Si O O O Si Si O Si O Si O O Si O O O Si Si O O O Si Si O Si O Si O Si O Si O Si O O Si O Si O O O O Si O O O O O O O O O O Si O Si O Si O O O O O Si O O O O O Hf O Hf Hf Hf Hf O O O O Hf O O Hf O O Hf O O Hf O O Hf O O O Hf O O O O Hf O Hf Hf O O O Hf O Hf O Hf O Hf O O Hf O O O O O O O O O O Hf Hf O Hf O Hf O O Hf O Ba Ba O Ba O O Ba O Ba O O B B O Ba O O", "tags": "00010110010111000001011011011100011010101001101101001010110000110101000111112111221121212222221222112111212122122211121211122221211211212212211211111111111111111", "positions_angstrom": [[5.747, 2.725, 7.579], [1.735, 3.892, 5.61], [0.318, 4.396, 7.757], [6.189, 3.137, 9.104], [6.294, 5.914, 7.439], [5.724, 5.11, 14.518], [1.838, 3.911, 9.995], [0.259, 4.372, 6.129], [9.318, 0.576, 5.348], [10.142, 7.071, 12.055], [5.131, 6.697, 5.343], [9.824, 8.403, 11.172], [0.861, 4.872, 9.226], [8.027, 0.685, 11.966], [8.843, 1.992, 6.009], [10.344, 5.91, 5.726], [7.461, 5.685, 8.541], [9.013, 8.357, 5.988], [1.593, 8.544, 7.712], [6.75, 7.964, 10.577], [6.5, 4.325, 5.388], [5.78, 8.939, 9.615], [9.782, 2.562, 14.519], [5.953, 2.95, 5.99], [1.659, 7.904, 9.166], [6.014, 7.775, 11.953], [3.918, 0.04, 8.575], [10.036, 5.257, 10.124], [9.709, 5.53, 11.682], [4.342, 8.965, 8.907], [9.634, 3.344, 5.519], [9.035, 6.769, 6.19], [1.346, 0.962, 8.381], [9.597, 0.7, 11.531], [7.517, 3.065, 12.226], [6.416, 5.857, 5.809], [0.396, 8.433, 9.97], [2.049, 9.017, 6.23], [6.69, 1.837, 9.975], [10.226, 0.905, 8.412], [6.881, 6.543, 9.771], [4.352, 7.884, 7.682], [3.193, 3.701, 6.338], [1.707, 6.306, 9.089], [7.216, 4.544, 12.736], [0.735, 9.336, 5.372], [3.092, 8.4, 9.853], [5.591, 4.772, 12.84], [9.304, 1.963, 7.578], [6.778, 1.716, 11.608], [8.743, 6.346, 7.763], [9.842, 10.011, 7.685], [5.326, 10.064, 15.472], [4.4, 3.028, 5.425], [8.302, 8.5, 10.642], [3.531, 5.275, 6.819], [4.986, 3.793, 9.913], [1.898, 4.6, 15.382], [7.236, 1.981, 5.673], [2.794, 10.474, 6.337], [9.833, 9.723, 6.085], [7.792, 6.409, 5.235], [0.169, 2.968, 13.309], [7.407, 4.843, 14.341], [3.943, 6.858, 6.445], [9.745, 0.868, 9.932], [7.516, 4.09, 8.858], [10.326, 4.453, 12.679], [2.828, 7.73, 5.632], [3.059, 2.506, 7.46], [2.815, 0.906, 7.69], [5.419, 1.422, 12.366], [8.854, 0.691, 19.086], [5.283, 5.921, 19.076], [1.781, 5.938, 18.998], [1.313, 9.946, 15.505], [0.035, 6.077, 22.563], [7.043, 5.621, 17.294], [8.794, 4.529, 17.745], [0.043, 1.88, 18.873], [1.786, 8.742, 21.458], [7.034, 6.078, 22.563], [2.767, 5.289, 13.248], [9.274, 9.959, 15.498], [7.036, 7.33, 20.979], [5.296, 0.722, 18.983], [8.784, 8.741, 21.461], [5.291, 3.228, 19.258], [7.033, 4.606, 21.175], [5.282, 3.49, 21.465], [0.034, 9.856, 21.175], [8.783, 4.93, 22.99], [7.036, 0.826, 22.569], [7.032, 2.079, 20.987], [3.558, 5.678, 17.264], [0.035, 0.825, 22.569], [5.289, 10.178, 22.99], [1.785, 4.928, 22.992], [1.734, 4.477, 17.524], [1.777, 3.235, 19.287], [7.037, 9.859, 21.172], [5.298, 8.455, 19.222], [6.995, 7.075, 18.819], [5.191, 3.932, 15.454], [5.28, 2.122, 22.941], [7.123, 0.441, 17.307], [1.783, 7.37, 22.93], [0.038, 7.048, 18.865], [5.284, 7.373, 22.932], [3.533, 6.078, 22.561], [5.262, 4.465, 17.595], [3.531, 4.604, 21.172], [8.782, 10.177, 22.993], [8.786, 2.12, 22.941], [1.817, 9.718, 17.712], [8.719, 8.455, 19.306], [5.306, 9.779, 17.462], [1.782, 2.118, 22.943], [8.752, 9.697, 17.68], [5.282, 4.932, 22.987], [3.517, 1.828, 18.883], [7.156, 3.123, 17.327], [3.473, 3.11, 17.336], [1.782, 3.487, 21.468], [0.034, 7.329, 20.977], [3.535, 7.33, 20.977], [1.787, 10.176, 22.988], [7.087, 8.421, 17.241], [8.787, 7.371, 22.935], [-0.01, 3.223, 17.396], [1.835, 8.453, 19.335], [0.034, 2.078, 20.986], [0.059, 8.493, 17.482], [1.724, 0.689, 19.108], [8.782, 3.49, 21.466], [3.559, 7.057, 18.85], [3.532, 2.079, 20.985], [5.287, 8.742, 21.458], [8.765, 5.944, 19.158], [3.537, 0.825, 22.568], [3.539, 9.858, 21.174], [8.786, 3.237, 19.344], [7.058, 1.812, 18.872], [0.034, 4.605, 21.175], [3.595, 1.555, 15.098], [6.972, 8.441, 14.386], [3.472, 0.432, 17.328], [3.191, 2.174, 11.019], [-0.039, 5.707, 17.264], [8.1, 5.555, 11.87], [2.757, 7.187, 15.116], [5.272, 6.588, 14.823], [7.527, 1.794, 15.086], [0.087, 1.832, 12.112], [1.821, 3.092, 13.518], [2.186, 4.408, 14.073], [0.047, 10.317, 15.865], [10.139, 9.742, 12.025], [4.026, 5.872, 11.063], [3.462, 8.418, 17.302], [0.044, 0.503, 17.146]]}, "run_times": ["melt and quench of 2 cells with the learned potential PET-MAD, 64 runs (161 atoms): 2,412 to 5,776 s each on 4 vCPUs (AMD EPYC, Intel Xeon).", "r²SCAN relaxation, 127 runs (161 atoms): 145 to 1,361 s each on 16 vCPUs (AMD EPYC, Intel Xeon).", "HSE06 single point, 4 runs (161 atoms): 415 to 1,049 s each on 16 vCPUs (AMD EPYC, Intel Xeon)."]}